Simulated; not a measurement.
{"formula": "PbSe2", "space_group": "I4/mcm", "property": "orbital make-up of the electronic states", "method": {"name": "r²SCAN+rVV10, with Löwdin's projections of the states", "program": "our DFT code", "known_error": "In our tests on 61 crystals, our DFT code and VASP agreed within 0.05 eV on a centre and 1 point on a share nine times in ten, but another choice of orbitals often changes a share by 10 to 60% of itself, and typically moves a centre by 0.1 eV, or by 0.3 for an early metal's d and 0.7 for a metal's p."}, "notes": ["Our DFT code projects the states on free atoms' orbitals, made orthogonal by Löwdin's method, and our own script averages over energy, so counts and shares are approximate.", "A shell's centre is the mean energy of the middle 80% of its filled states, over all its element's atoms, and its marks are the means around their 10% and 90% points. Its count includes its share of the bonds, so a formally empty shell has one too.", "Energies are from the Fermi level, and states are counted down to −17 eV. A shell may have gaps between its marks, so its centre is a mean and needn't be a level. Weight in a distant band can pull a mark far out, and the centre too.", "Densities of states are of both spins, and are converged to about 5%, except beside narrow peaks and in dips. Those at the Fermi level are averaged over about 0.1 eV, so beside a steep edge they take in its tail.", "The rest of the states lies in shells that aren't named, such as most elements' outer s, or in no orbital, as between the atoms.", "These states are calculated without spin–orbit coupling, which would split Pb 6p and Se 4p."], "caution": "The crystal's structure or ground state is in some doubt; see the notes after the results.", "structure": {"cell": {"a": 6.445, "c": 7.728}, "sites": [["Pb", "4a", 0, 0, 0.25], ["Se", "8h", 0.1303, 0.6303, 0]], "relaxed_in": "r²SCAN+rVV10", "starting_structure": "a calculated one from the Materials Project"}, "values": {"filled_shells": {"Pb 6s": {"electrons_per_atom": 2.0, "centre_eV": -7.92, "lower_mark_eV": -9.7, "upper_mark_eV": -2.6}, "Pb 6p": {"electrons_per_atom": 1.6, "centre_eV": null, "lower_mark_eV": null, "upper_mark_eV": -1.6}, "Se 4p": {"electrons_per_atom": 4.3, "centre_eV": -3.22, "lower_mark_eV": -6.7, "upper_mark_eV": -1.0}}, "states_at_the_fermi_level_per_eV_per_atom": 0.012, "mean_states_per_eV_per_atom_in_ranges_from_the_fermi_level": {"−1.5 to 0 eV": 0.43, "−0.3 to 0 eV": 0.048, "0 to 0.3 eV": 0.015, "0 to 1.5 eV": 0.24}, "shares_at_the_fermi_level_percent": {"Se 4p": 69, "Pb 6p": 16, "Pb 6s": 7, "the rest": 8}, "states_at_the_fermi_level_per_eV_per_atom_of_its_element": {"Pb 6s": 0.003, "Pb 6p": 0.006, "Se 4p": 0.013}}, "ground_state": {"method": "r²SCAN+rVV10", "program": "our DFT code", "energy_above_hull_meV_per_atom": 31, "magnetic_order": "none"}, "notes_on_the_results": {"notes": ["Part of Pb 6p lies far down, among the s bands, which pull its lower mark down to −13.1 eV, and can pull its centre too, which comes out at −4.41 eV, so neither is given as a value.", "Within 1.5 eV of the Fermi level the density of states, per eV and atom and averaged over about 0.1 eV, is highest (0.80) at −0.80 eV. It stays above half of that from −1.68 to −0.63 eV. Within 1.5 eV of the Fermi level it is lowest (0.007) at +0.05 eV.", "The remaining notes are on the crystal's structure and ground state.", "The ground state's bands, in r²SCAN+rVV10, touch or overlap only slightly, and that functional can close a real gap."]}, "run_times": {"this_property": ["Our DFT code, r²SCAN+rVV10 single point with density of states (6 atoms, 7×7×7 k-mesh, 15×15×15 k-mesh for the density of states): 20 s on 16 vCPUs (AMD EPYC)."]}}